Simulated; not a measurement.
{"formula": "TaPd3", "space_group": "I4/mmm", "property": "Bader charges", "method": {"name": "r²SCAN, with Bader's analysis of the density", "program": "our DFT code", "known_error": "In our tests on over 100 crystals, our DFT code's and VASP's mean charges of an element differed by 0.01 e in the median, and by about 0.3 e at most, in perchlorates, where our DFT code's match a calculation with all the electrons."}, "notes": ["A Bader charge is not an oxidation state: in a salt it's usually smaller, and in an alloy it also counts how the atoms share the space.", "Our own script averages the atoms' charges, and gives any maximum of the density on a bond between two like atoms of a non-metal or metalloid to those atoms.", "Electrons between the atoms, as in an electride, count as an atom's unless the density has a maximum there.", "The values leave out spin–orbit coupling."], "structure": {"cell": {"a": 3.894, "c": 8.007}, "sites": [["Ta", "2a", 0, 0, 0], ["Pd", "2b", 0, 0, 0.5], ["Pd", "4d", 0, 0.5, 0.25]], "relaxed_in": "r²SCAN", "starting_structure": "a measured one from the Crystallography Open Database"}, "values": {"mean_charges_e": {"Ta": 1.59, "Pd": -0.53}, "mean_basin_volumes_Å3": {"Ta": 13.1, "Pd": 15.9}}, "ground_state": {"method": "r²SCAN", "program": "our DFT code", "energy_above_hull_meV_per_atom": 0, "magnetic_order": "none"}, "run_times": {"this_property": ["Our DFT code, r²SCAN single point with Bader charges (4 atoms, 3,456 k-points): 32 s on 4 vCPUs (Intel Xeon)."]}}